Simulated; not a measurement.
{"formula": "C17H11Cl2N3O", "space_group": "P-1", "property": "Bader charges", "method": {"name": "r²SCAN+rVV10, with Bader's analysis of the density", "program": "our DFT code", "known_error": "In our tests on over 100 crystals, our DFT code's and VASP's mean charges of an element differed by 0.01 e in the median, and by about 0.3 e at most, in perchlorates, where our DFT code's match a calculation with all the electrons."}, "notes": ["Sites are numbered by element in the order of the structure's list, and are given only where an element's atoms differ by 0.05 e or more.", "A Bader charge is not an oxidation state: in a salt it's usually smaller, and in an alloy it also counts how the atoms share the space.", "Our own script averages the atoms' charges, and gives any maximum of the density on a bond between two like atoms of a non-metal or metalloid to those atoms.", "The remaining notes are on the crystal's structure and ground state.", "In a crystal of molecules, the gap in r²SCAN+rVV10 was typically 35 to 45% narrower than by G₀W₀ in our tests."], "values": {"mean_charges_e": {"C": 0.21, "H": 0.1, "O": -1.17, "N": -0.98, "Cl": -0.24}, "charges_of_unlike_sites_e": {"C1": 0.35, "C2": 1.05, "C3": -0.02, "C4": 1.02, "C5": 0.01, "C6": 1.05, "C7": 0.02, "C8": -0.03, "C9": 0.02, "C10": -0.02, "C11": 0.02, "C12": 0.01, "C13": 0.01, "C14": 0.03, "C15": -0.03, "C16": -0.02, "C17": 0.02, "H1": 0.07, "H2": 0.07, "H3": 0.08, "H4": 0.08, "H5": 0.11, "H6": 0.1, "H7": 0.1, "H8": 0.17, "H9": 0.09, "H10": 0.12, "H11": 0.1, "N1": -0.95, "N2": -1.24, "N3": -0.74}, "mean_basin_volumes_Å3": {"C": 10.3, "H": 6.2, "O": 17.1, "N": 14.3, "Cl": 30.2}}, "structure": {"cell": {"a": 5.466, "b": 11.432, "c": 12.229, "alpha": 77.45, "beta": 91.52, "gamma": 88.16}, "sites": [["C", "2i", 0.0375, 0.1788, 0.2836], ["C", "2i", 0.1088, 0.4798, 0.1736], ["C", "2i", 0.1324, 0.6944, 0.5309], ["C", "2i", 0.1227, 0.8732, 0.6236], ["C", "2i", 0.2028, 0.1068, 0.2471], ["C", "2i", 0.1909, 0.6321, 0.8111], ["C", "2i", 0.241, 0.6333, 0.4572], ["C", "2i", 0.2377, 0.7967, 0.5539], ["C", "2i", 0.282, 0.924, 0.9401], ["C", "2i", 0.3052, 0.2265, 0.057], ["C", "2i", 0.3397, 0.831, 0.0318], ["C", "2i", 0.3574, 0.1331, 0.1512], ["C", "2i", 0.4334, 0.2251, 0.5698], ["C", "2i", 0.459, 0.6732, 0.409], ["C", "2i", 0.4352, 0.9423, 0.8501], ["C", "2i", 0.455, 0.8358, 0.5026], ["C", "2i", 0.4545, 0.2444, 0.9658], ["H", "2i", 0.0377, 0.3368, 0.4316], ["H", "2i", 0.1593, 0.5549, 0.4375], ["H", "2i", 0.1226, 0.9828, 0.9391], ["H", "2i", 0.1443, 0.2851, 0.0523], ["H", "2i", 0.2168, 0.5585, 0.1534], ["H", "2i", 0.2194, 0.0158, 0.2976], ["H", "2i", 0.2645, 0.1943, 0.6084], ["H", "2i", 0.3709, 0.6687, 0.8113], ["H", "2i", 0.3923, 0.0153, 0.7786], ["H", "2i", 0.4085, 0.3161, 0.894], ["H", "2i", 0.4602, 0.0861, 0.4797], ["O", "2i", 0.1612, 0.9807, 0.6057], ["N", "2i", 0.0114, 0.303, 0.2356], ["N", "2i", 0.1351, 0.5198, 0.8517], ["N", "2i", 0.207, 0.3751, 0.2265], ["Cl", "2i", 0.1555, 0.81, 0.1477], ["Cl", "2i", 0.3967, 0.4051, 0.6787]], "relaxed_in": "r²SCAN+rVV10", "starting_structure": "a measured one from the Crystallography Open Database"}, "ground_state": {"method": "r²SCAN+rVV10", "program": "our DFT code", "energy_above_hull_meV_per_atom": 354, "magnetic_order": "none"}, "notes_on_the_results": {"notes": ["The basins leave out 2% of the cell, where the density is under 0.001 electrons per bohr³.", "The remaining notes are on the crystal's structure and ground state.", "Its volume ends 8% smaller than in the measured structure from which it began. The calculation leaves out thermal and zero-point expansion."]}, "run_times": {"this_property": ["Our DFT code, r²SCAN+rVV10 single point with Bader charges (68 atoms, 60 k-points): 55 s on 16 vCPUs (AMD EPYC)."]}}